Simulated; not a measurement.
{"material": "YAs on AlGaN₂(000-1)", "family": "contacts to nitride semiconductors", "design": {"semiconductor": "AlGaN2", "face": "(000-1)", "contact": "YAs"}, "name": "YAs on AlGaN₂(000-1)", "semiconductor": "AlGaN2", "semiconductor_face": "(000-1)", "contact": "YAs", "contact_structure": "rock salt", "contact_space_group": "Fm-3m", "spin": "none, so any magnetic order is left out", "terminating_element": null, "segregated_element": null, "method": "Periodic cells of alternating semiconductor and contact, each with two interfaces and its own orientation of the contact, which takes the strain. The learned potential PET-MAD chose each cell's endings and arrangement. Our DFT code then relaxed all but the semiconductor's middle in r²SCAN (PAW, 480 eV). A barrier joins r²SCAN's Fermi level to the bulk's HSE06 band edges through the electrostatic potential in that middle, with spin–orbit coupling in the valence edge. It is the named face's, and the interface energy is the mean of that face's and the opposite one's. The interface energy is against the bulk semiconductor and the strained contact, whose strain energy is the learned potential's, at the chemical potentials given, which are in the middle of any range that is left free, and against the pure element for any added atoms. That with no reservoir has each cell at the potentials that favour it least, of those that the two crystals allow with the difference between the two mixed elements held as given. A relaxation has settled once its forces are under 0.12 eV/Å and the next step promises under 0.03 eV, or once they are under 0.35 eV/Å and two steps have gained under 0.03 eV.", "check_against_measurements": {"summary": "This method failed its comparison with measurements on such contacts. Against published electron barriers of 13 contacts on GaN and AlN, it was 1.16 eV off (root mean square), though studies of n-type and p-type layers differ by more than that among themselves. Within one study, the difference between two contacts was 1.00 eV off, which is worse than the 0.42 eV of predicting none. AlGaN₂, BN, most compounds and interface energies are unchecked. That comparison came before the search was made to favour stoichiometric faces, and a rerun of most of its cases was still worse than predicting none. The calculated gaps of GaN and AlN are 3.15 and 5.61 eV, against a measured 3.43 (Liu et al., MRS Proceedings) and 6.02 (Physical Review B 82, 075208, 2010). So these values are this method's, and aren't known to be a real contact's.", "properties": {}}, "notes": ["across this face the ordered alloy is a stack of pure planes, and each face is tried with only three of its four endings, so which parent compound's layer the contact meets, and a surplus of up to a plane, needn't be a preference", "on this polar face the barrier is rough, as the potential's slope in the semiconductor's middle is followed in a straight line to the face", "arsenic's chemical potential is against its layers as r²SCAN relaxed them, which lie much further apart than in grey arsenic", "every interface is clean and at 0 K; the search lets the outer 3 to 4 Å of each crystal mix, which for a reactive metal can take up most or all of the contact, as that may be only 11 Å thick", "the search is short and can miss the lowest arrangement, and the barriers have no image lowering or band bending", "the k-mesh is shifted to leave out the zone's centre, so states at a band's very edge aren't sampled; a negative barrier means that the Fermi level lies in the band, and its size is rough", "VASP supplied the band edges' small steps from the k-mesh to the true extrema, and the spin–orbit shift", "the two mixed elements' chemical potentials differ as the energies of formation of AlN and GaN do, or as nearly as the contact allows", "in choosing the cells, any more or less N than a stoichiometric face has was priced at whichever end of the semiconductor's range of chemical potentials favours it least", "AlGaN₂ is an ordered crystal, which stands for the alloy with equal parts", "the search could add or remove outer atoms, so the element that meets the contact needn't be the one that usually ends this face"], "caution": "Some of these results are doubtful; see the notes after them.", "electron_barrier_eV": 1.76, "hole_barrier_eV": 2.42, "hse06_band_gap_eV": 4.18, "interface_energy_J_per_m2": 1.91, "interface_energy_with_no_reservoir_J_per_m2": 3.07, "values_are": "means over the cells", "cells_without_a_result": 0, "barrier_standard_error_eV": 0.19, "barrier_standard_error_is": "from the 0.27 eV by which such a contact's cells usually scatter", "chemical_potentials_against_the_elements_eV": {"Al": -2.6, "Ga": -0.65, "N": -0.65, "Y": -1.83, "As": -1.83}, "cells": [{"contact_face": "(111)", "contact_strains_percent": [1.0, 1.0], "area_angstrom2": 60.0, "formula": "Al33As16Ga28N63Y20", "electron_barrier_eV": 1.76, "hole_barrier_eV": 2.42, "interface_energy_J_per_m2": 1.97, "rough_electron_barrier_at_the_opposite_face_eV": 0.16, "depth_of_the_deepest_atom_whose_bonding_differs_from_the_bulks_angstrom": 5.2, "k_mesh": [4, 4, 1], "largest_force_eV_per_angstrom": 0.665, "relaxation_settled": false, "thickest_mixed_layer_angstrom": 0.0, "contact_atoms": 36, "contact_atoms_over_3.6_angstrom_from_the_semiconductors": 25, "structure_from_the_learned_potential": {"lattice_angstrom": [[6.291, 5.448, 0.0], [-7.864, 2.724, 0.0], [1.948, -2.712, 38.062]], "species": ["As", "As", "As", "As", "Y", "Y", "Y", "Y", "N", "N", "N", "N", "N", "N", "N", "Al", "Al", "Al", "Al", "Al", "Ga", "Ga", "N", "N", "Ga", "N", "N", "N", "N", "N", "Ga", "Ga", "Ga", "Ga", "Al", "Al", "Al", "Al", "Al", "Al", "Al", "N", "N", "N", "N", "N", "N", "N", "Ga", "Ga", "Ga", "Ga", "Ga", "Ga", "Ga", "N", "N", "N", "N", "N", "N", "N", "Al", "Al", "Al", "Al", "Al", "Al", "Al", "N", "N", "N", "N", "N", "N", "N", "Ga", "Ga", "Ga", "Ga", "Ga", "Ga", "Ga", "N", "N", "N", "N", "N", "N", "N", "Al", "Al", "Al", "Al", "Al", "Al", "Al", "N", "N", "N", "N", "N", "N", "N", "Ga", "Ga", "Ga", "Ga", "Ga", "Ga", "Ga", "N", "N", "N", "N", "N", "N", "N", "Al", "Al", "Al", "Al", "Al", "Al", "Al", "N", "N", "N", "N", "N", "N", "N", "Y", "Y", "Y", "Y", "As", "As", "As", "As", "Y", "Y", "Y", "Y", "As", "As", "As", "As", "Y", "Y", "Y", "Y", "As", "As", "As", "As", "Y", "Y", "Y", "Y"], "cartesian_positions_angstrom": [[1.252, 5.385, -14.143], [-5.7, 4.086, -13.916], [-2.803, 6.85, -13.949], [-2.22, 2.623, -13.352], [0.406, 3.15, -12.904], [-0.26, 7.189, -12.706], [-3.274, 5.192, -11.576], [3.184, 5.543, -11.683], [1.33, 6.534, -11.052], [-1.525, 6.426, -10.893], [-6.326, 3.553, -9.87], [0.017, 3.495, -10.704], [3.067, 3.598, -10.222], [-3.143, 3.469, -9.975], [-1.548, 0.882, -10.009], [-0.018, 5.403, -10.409], [1.503, 2.709, -9.913], [-1.621, 2.615, -10.606], [-4.748, 2.618, -10.155], [-1.622, 8.027, -10.034], [3.308, 3.72, -8.207], [-3.103, 3.653, -8.009], [1.6, 2.796, -7.564], [0.031, 5.479, -8.654], [-1.652, 0.967, -8.012], [-4.692, 2.685, -7.342], [-1.619, 8.127, -7.397], [-1.552, 2.754, -7.298], [-3.126, 5.451, -7.339], [3.145, 5.433, -7.32], [1.386, 6.197, -7.492], [-0.015, 3.91, -7.494], [-1.345, 6.19, -7.485], [-6.294, 3.604, -7.818], [-4.696, 2.731, -5.383], [-3.17, 5.44, -5.394], [-1.591, 2.713, -5.372], [0.0, 5.451, -5.308], [-0.021, 0.012, -5.397], [1.6, 2.74, -5.422], [3.174, 5.424, -5.386], [-6.29, 3.642, -4.91], [3.14, 3.621, -4.846], [-3.146, 3.638, -4.834], [-1.609, 6.376, -4.819], [-1.572, 0.906, -4.842], [0.011, 3.59, -4.832], [1.612, 6.367, -4.82], [-6.291, 3.632, -2.846], [3.145, 3.632, -2.846], [-3.145, 3.632, -2.846], [-1.573, 6.356, -2.846], [-1.573, 0.908, -2.846], [0.0, 3.632, -2.846], [1.573, 6.356, -2.846], [-4.718, 2.724, -2.178], [-3.145, 5.448, -2.178], [-1.573, 2.724, -2.178], [0.0, 5.448, -2.178], [0.0, 0.0, -2.178], [1.573, 2.724, -2.178], [3.145, 5.448, -2.178], [-4.718, 2.724, -0.286], [-3.145, 5.448, -0.286], [-1.573, 2.724, -0.286], [0.0, 5.448, -0.286], [0.0, 0.0, -0.286], [1.573, 2.724, -0.286], [3.145, 5.448, -0.286], [-6.291, 3.632, 0.286], [3.145, 3.632, 0.286], [-3.145, 3.632, 0.286], [-1.573, 6.356, 0.286], [-1.573, 0.908, 0.286], [0.0, 3.632, 0.286], [1.573, 6.356, 0.286], [-6.291, 3.632, 2.252], [3.145, 3.632, 2.252], [-3.145, 3.632, 2.252], [-1.573, 6.356, 2.252], [-1.573, 0.908, 2.252], [0.0, 3.632, 2.252], [1.573, 6.356, 2.252], [-4.718, 2.724, 2.919], [-3.145, 5.448, 2.919], [-1.573, 2.724, 2.919], [0.0, 5.448, 2.919], [0.0, 0.0, 2.919], [1.573, 2.724, 2.919], [3.145, 5.448, 2.919], [-4.716, 2.728, 4.81], [-3.142, 5.446, 4.81], [-1.575, 2.724, 4.81], [-0.001, 5.448, 4.809], [0.001, 0.001, 4.806], [1.575, 2.723, 4.81], [3.148, 5.451, 4.81], [-6.293, 3.628, 5.395], [3.151, 3.633, 5.383], [-3.145, 3.632, 5.407], [-1.574, 6.36, 5.395], [-1.568, 0.908, 5.396], [-0.002, 3.627, 5.382], [1.57, 6.36, 5.383], [-0.006, 3.61, 7.328], [3.169, 3.641, 7.329], [1.555, 6.374, 7.33], [-1.58, 6.365, 7.348], [-6.294, 3.623, 7.349], [-1.562, 0.912, 7.35], [-3.145, 3.633, 7.377], [1.596, 2.728, 7.981], [-0.012, 5.428, 7.983], [3.132, 5.47, 7.985], [-1.569, 2.713, 8.046], [-4.73, 2.729, 8.045], [-3.136, 5.458, 8.046], [-0.0, 0.001, 8.072], [1.672, 2.773, 9.83], [-0.012, 5.342, 9.832], [3.057, 5.515, 9.835], [-1.56, 2.692, 9.936], [-4.751, 2.736, 9.936], [-3.12, 5.472, 9.936], [-7.86, 2.726, 9.965], [1.473, 6.353, 10.52], [-3.145, 3.632, 10.501], [0.055, 3.554, 10.525], [3.19, 3.721, 10.521], [-6.298, 3.685, 10.616], [-1.608, 0.88, 10.627], [-1.53, 6.341, 10.63], [4.074, 4.88, 12.387], [0.661, 2.213, 12.395], [0.038, 6.48, 12.402], [-3.125, 3.61, 12.711], [3.092, 2.682, 14.098], [2.437, 6.738, 14.102], [-0.756, 4.147, 14.109], [-7.841, 2.713, 14.121], [1.597, 4.522, 15.78], [-2.36, 5.9, 15.806], [-1.537, 1.805, 15.81], [-5.483, 3.142, 15.808], [3.942, 4.986, 17.45], [0.014, 6.331, 17.436], [0.816, 2.255, 17.443], [-3.128, 3.617, 17.453], [-0.763, 4.071, 19.094], [-4.7, 5.428, 19.115], [2.36, 6.797, 19.113], [-1.542, 8.151, 19.106], [1.598, 4.534, 20.804], [-2.326, 5.909, 20.781], [-1.548, 1.773, 20.768], [-5.52, 3.155, 20.826], [-3.065, 3.603, 22.369], [0.733, 2.308, 22.398], [-0.001, 6.289, 22.419], [4.002, 4.988, 22.442]]}, "structure_relaxed_in_r2scan": {"lattice_angstrom": [[6.291, 5.448, 0.0], [-7.864, 2.724, 0.0], [1.966, -2.506, 38.196]], "species": ["As", "As", "As", "As", "Y", "Y", "Y", "Y", "N", "N", "N", "N", "N", "N", "N", "Al", "Al", "Al", "Al", "Al", "Ga", "Ga", "N", "N", "Ga", "N", "N", "N", "N", "N", "Ga", "Ga", "Ga", "Ga", "Al", "Al", "Al", "Al", "Al", "Al", "Al", "N", "N", "N", "N", "N", "N", "N", "Ga", "Ga", "Ga", "Ga", "Ga", "Ga", "Ga", "N", "N", "N", "N", "N", "N", "N", "Al", "Al", "Al", "Al", "Al", "Al", "Al", "N", "N", "N", "N", "N", "N", "N", "Ga", "Ga", "Ga", "Ga", "Ga", "Ga", "Ga", "N", "N", "N", "N", "N", "N", "N", "Al", "Al", "Al", "Al", "Al", "Al", "Al", "N", "N", "N", "N", "N", "N", "N", "Ga", "Ga", "Ga", "Ga", "Ga", "Ga", "Ga", "N", "N", "N", "N", "N", "N", "N", "Al", "Al", "Al", "Al", "Al", "Al", "Al", "N", "N", "N", "N", "N", "N", "N", "Y", "Y", "Y", "Y", "As", "As", "As", "As", "Y", "Y", "Y", "Y", "As", "As", "As", "As", "Y", "Y", "Y", "Y", "As", "As", "As", "As", "Y", "Y", "Y", "Y"], "cartesian_positions_angstrom": [[1.245, 5.193, -14.28], [-5.818, 3.834, -14.208], [-2.818, 6.624, -14.089], [-2.204, 2.407, -13.316], [0.467, 2.98, -12.948], [-0.273, 6.987, -12.853], [-3.319, 5.072, -11.689], [3.142, 5.314, -11.703], [1.316, 6.385, -11.105], [-1.528, 6.326, -10.969], [-6.308, 3.438, -9.877], [0.0, 3.371, -10.459], [3.198, 3.515, -10.019], [-3.165, 3.346, -10.019], [-1.555, 0.765, -10.024], [-0.053, 5.332, -10.42], [1.762, 2.569, -10.512], [-1.653, 2.476, -10.712], [-4.755, 2.506, -10.284], [-1.626, 7.94, -10.15], [3.259, 3.632, -8.137], [-3.116, 3.601, -8.08], [1.601, 2.731, -7.387], [0.022, 5.384, -8.615], [-1.665, 0.849, -8.068], [-4.695, 2.665, -7.325], [-1.603, 8.091, -7.36], [-1.529, 2.689, -7.386], [-3.101, 5.376, -7.296], [3.107, 5.401, -7.284], [1.358, 6.172, -7.479], [0.026, 3.498, -8.249], [-1.335, 6.146, -7.461], [-6.287, 3.59, -7.911], [-4.704, 2.734, -5.394], [-3.174, 5.419, -5.391], [-1.556, 2.735, -5.449], [-0.009, 5.493, -5.278], [-0.01, 0.018, -5.41], [1.562, 2.749, -5.448], [3.178, 5.425, -5.381], [-6.287, 3.645, -4.859], [3.136, 3.618, -4.824], [-3.134, 3.619, -4.83], [-1.626, 6.383, -4.778], [-1.563, 0.926, -4.841], [-0.0, 3.65, -4.83], [1.614, 6.369, -4.779], [-6.291, 3.632, -2.846], [3.145, 3.632, -2.846], [-3.145, 3.632, -2.846], [-1.573, 6.356, -2.846], [-1.573, 0.908, -2.846], [0.0, 3.632, -2.846], [1.573, 6.356, -2.846], [-4.718, 2.724, -2.178], [-3.145, 5.448, -2.178], [-1.573, 2.724, -2.178], [0.0, 5.448, -2.178], [0.0, 0.0, -2.178], [1.573, 2.724, -2.178], [3.145, 5.448, -2.178], [-4.718, 2.724, -0.286], [-3.145, 5.448, -0.286], [-1.573, 2.724, -0.286], [0.0, 5.448, -0.286], [0.0, 0.0, -0.286], [1.573, 2.724, -0.286], [3.145, 5.448, -0.286], [-6.291, 3.632, 0.286], [3.145, 3.632, 0.286], [-3.145, 3.632, 0.286], [-1.573, 6.356, 0.286], [-1.573, 0.908, 0.286], [0.0, 3.632, 0.286], [1.573, 6.356, 0.286], [-6.291, 3.632, 2.252], [3.145, 3.632, 2.252], [-3.145, 3.632, 2.252], [-1.573, 6.356, 2.252], [-1.573, 0.908, 2.252], [0.0, 3.632, 2.252], [1.573, 6.356, 2.252], [-4.718, 2.724, 2.919], [-3.145, 5.448, 2.919], [-1.573, 2.724, 2.919], [0.0, 5.448, 2.919], [0.0, 0.0, 2.919], [1.573, 2.724, 2.919], [3.145, 5.448, 2.919], [-4.717, 2.728, 4.82], [-3.143, 5.446, 4.82], [-1.576, 2.724, 4.82], [-0.003, 5.448, 4.82], [0.0, 0.0, 4.816], [1.575, 2.722, 4.82], [3.147, 5.451, 4.819], [-6.293, 3.628, 5.385], [3.151, 3.634, 5.373], [-3.145, 3.632, 5.397], [-1.574, 6.36, 5.385], [-1.568, 0.908, 5.385], [-0.001, 3.627, 5.373], [1.57, 6.36, 5.373], [-0.005, 3.609, 7.336], [3.17, 3.64, 7.337], [1.556, 6.373, 7.337], [-1.58, 6.364, 7.356], [-6.294, 3.622, 7.357], [-1.562, 0.91, 7.357], [-3.145, 3.632, 7.385], [1.597, 2.727, 7.96], [-0.01, 5.428, 7.961], [3.133, 5.468, 7.964], [-1.569, 2.713, 8.025], [-4.728, 2.727, 8.025], [-3.137, 5.456, 8.026], [0.0, 0.0, 8.049], [1.667, 2.768, 9.831], [-0.011, 5.346, 9.832], [3.063, 5.51, 9.836], [-1.557, 2.69, 9.945], [-4.755, 2.73, 9.945], [-3.122, 5.475, 9.946], [-7.862, 2.724, 9.977], [1.477, 6.346, 10.488], [-3.145, 3.631, 10.478], [0.058, 3.556, 10.486], [3.185, 3.72, 10.487], [-6.297, 3.688, 10.576], [-1.613, 0.877, 10.585], [-1.524, 6.336, 10.583], [4.02, 4.917, 12.432], [0.699, 2.221, 12.43], [0.021, 6.436, 12.436], [-3.145, 3.61, 12.712], [3.096, 2.7, 14.072], [2.411, 6.745, 14.076], [-0.766, 4.128, 14.069], [-7.849, 2.709, 14.078], [1.576, 4.52, 15.802], [-2.373, 5.894, 15.82], [-1.559, 1.799, 15.823], [-5.502, 3.146, 15.822], [3.928, 4.978, 17.434], [0.003, 6.335, 17.42], [0.799, 2.253, 17.421], [-3.138, 3.613, 17.443], [-0.774, 4.072, 19.075], [-4.717, 5.432, 19.102], [2.349, 6.794, 19.103], [-1.557, 8.15, 19.096], [1.583, 4.526, 20.771], [-2.343, 5.905, 20.763], [-1.547, 1.778, 20.753], [-5.536, 3.156, 20.798], [-3.081, 3.598, 22.333], [0.748, 2.325, 22.36], [-0.014, 6.29, 22.393], [3.996, 5.001, 22.41]]}}, {"contact_face": "(111)", "contact_strains_percent": [1.0, 1.0], "area_angstrom2": 60.0, "formula": "Al33As16Ga28N63Y20", "electron_barrier_eV": 1.76, "hole_barrier_eV": 2.42, "interface_energy_J_per_m2": 1.85, "rough_electron_barrier_at_the_opposite_face_eV": 0.27, "k_mesh": [4, 4, 1], "largest_force_eV_per_angstrom": 0.993, "relaxation_settled": false, "thickest_mixed_layer_angstrom": 0.0, "contact_atoms": 36, "contact_atoms_over_3.6_angstrom_from_the_semiconductors": 25, "structure_from_the_learned_potential": {"lattice_angstrom": [[6.291, 5.448, 0.0], [-7.864, 2.724, 0.0], [-0.052, 3.566, 38.14]], "species": ["As", "As", "As", "As", "Y", "Y", "Y", "Y", "N", "N", "N", "N", "N", "N", "N", "Al", "Al", "Al", "Al", "Al", "Ga", "Ga", "Ga", "N", "N", "N", "N", "N", "N", "N", "Ga", "Ga", "Ga", "Ga", "Al", "Al", "Al", "Al", "Al", "Al", "Al", "N", "N", "N", "N", "N", "N", "N", "Ga", "Ga", "Ga", "Ga", "Ga", "Ga", "Ga", "N", "N", "N", "N", "N", "N", "N", "Al", "Al", "Al", "Al", "Al", "Al", "Al", "N", "N", "N", "N", "N", "N", "N", "Ga", "Ga", "Ga", "Ga", "Ga", "Ga", "Ga", "N", "N", "N", "N", "N", "N", "N", "Al", "Al", "Al", "Al", "Al", "Al", "Al", "N", "N", "N", "N", "N", "N", "N", "Ga", "Ga", "Ga", "Ga", "Ga", "Ga", "Ga", "N", "N", "N", "N", "N", "N", "N", "Al", "Al", "Al", "Al", "Al", "Al", "Al", "N", "N", "N", "N", "N", "N", "N", "Y", "Y", "Y", "Y", "As", "As", "As", "As", "Y", "Y", "Y", "Y", "As", "As", "As", "As", "Y", "Y", "Y", "Y", "As", "As", "As", "As", "Y", "Y", "Y", "Y"], "cartesian_positions_angstrom": [[-3.871, 4.897, -13.933], [-7.001, 2.488, -13.969], [-3.072, 1.086, -14.135], [0.062, 3.647, -13.895], [0.89, 6.073, -12.868], [4.672, 4.624, -12.835], [-1.761, 2.955, -11.67], [1.635, 2.555, -11.653], [3.34, 3.788, -11.069], [-1.483, 0.82, -11.068], [-1.632, 6.402, -9.924], [1.457, 6.416, -10.662], [-0.005, 3.683, -10.22], [-3.29, 3.728, -10.011], [-6.348, 3.598, -9.962], [3.17, 5.529, -10.457], [-3.246, 5.539, -10.254], [-0.064, 0.055, -10.268], [0.032, 5.476, -9.854], [-4.793, 2.71, -10.148], [0.001, 3.43, -8.224], [-3.109, 3.627, -7.99], [-6.278, 3.667, -7.956], [3.257, 5.418, -8.697], [0.066, 5.398, -7.648], [-3.171, 5.455, -7.324], [6.284, 5.487, -7.299], [-4.694, 2.677, -7.394], [-1.564, 2.708, -7.336], [1.571, 2.743, -7.323], [3.12, 3.876, -7.522], [-1.78, 0.798, -7.5], [1.879, 6.187, -7.5], [-1.596, 6.395, -7.85], [-4.712, 2.74, -5.401], [-3.146, 5.43, -5.374], [-1.562, 2.746, -5.391], [0.003, 5.423, -5.41], [0.023, 0.002, -5.359], [1.547, 2.718, -5.387], [3.139, 5.445, -5.316], [-6.28, 3.632, -4.851], [3.138, 3.594, -4.819], [-3.141, 3.624, -4.85], [-1.559, 6.338, -4.891], [-1.543, 0.927, -4.819], [-0.002, 3.645, -4.853], [1.529, 6.373, -4.838], [-6.291, 3.632, -2.846], [3.145, 3.632, -2.846], [-3.145, 3.632, -2.846], [-1.573, 6.356, -2.846], [-1.573, 0.908, -2.846], [0.0, 3.632, -2.846], [1.573, 6.356, -2.846], [-4.718, 2.724, -2.178], [-3.145, 5.448, -2.178], [-1.573, 2.724, -2.178], [0.0, 5.448, -2.178], [0.0, 0.0, -2.178], [1.573, 2.724, -2.178], [3.145, 5.448, -2.178], [-4.718, 2.724, -0.286], [-3.145, 5.448, -0.286], [-1.573, 2.724, -0.286], [0.0, 5.448, -0.286], [0.0, 0.0, -0.286], [1.573, 2.724, -0.286], [3.145, 5.448, -0.286], [-6.291, 3.632, 0.286], [3.145, 3.632, 0.286], [-3.145, 3.632, 0.286], [-1.573, 6.356, 0.286], [-1.573, 0.908, 0.286], [0.0, 3.632, 0.286], [1.573, 6.356, 0.286], [-6.291, 3.632, 2.252], [3.145, 3.632, 2.252], [-3.145, 3.632, 2.252], [-1.573, 6.356, 2.252], [-1.573, 0.908, 2.252], [0.0, 3.632, 2.252], [1.573, 6.356, 2.252], [-4.718, 2.724, 2.919], [-3.145, 5.448, 2.919], [-1.573, 2.724, 2.919], [0.0, 5.448, 2.919], [0.0, 0.0, 2.919], [1.573, 2.724, 2.919], [3.145, 5.448, 2.919], [-4.716, 2.727, 4.809], [-3.149, 5.448, 4.81], [-1.572, 2.724, 4.809], [0.003, 5.446, 4.809], [-0.002, 0.0, 4.809], [1.576, 2.729, 4.81], [3.149, 5.445, 4.81], [-6.294, 3.636, 5.382], [3.146, 3.632, 5.41], [-3.143, 3.632, 5.394], [-1.575, 6.351, 5.382], [-1.574, 0.909, 5.393], [-0.0, 3.63, 5.394], [1.578, 6.357, 5.382], [1.595, 6.363, 7.328], [-1.58, 6.335, 7.328], [-6.306, 3.65, 7.328], [-0.001, 3.626, 7.349], [-1.578, 0.914, 7.348], [-3.138, 3.636, 7.349], [3.146, 3.633, 7.38], [0.02, 5.457, 7.986], [-4.735, 2.739, 7.986], [-1.576, 8.151, 7.986], [-1.573, 2.725, 8.044], [1.561, 2.727, 8.05], [3.152, 5.458, 8.05], [-3.142, 5.439, 8.05], [0.089, 5.487, 9.835], [-4.792, 2.784, 9.836], [-1.585, 8.079, 9.835], [-1.572, 2.727, 9.935], [1.531, 2.748, 9.943], [3.187, 5.476, 9.943], [-3.143, 5.403, 9.944], [3.144, 3.634, 10.515], [-6.368, 3.636, 10.554], [-1.537, 6.29, 10.554], [1.614, 6.423, 10.553], [-3.18, 3.577, 10.585], [-0.031, 3.695, 10.58], [-1.505, 0.908, 10.584], [0.053, 1.039, 12.402], [-3.836, 2.155, 12.401], [-0.934, 4.967, 12.398], [3.145, 3.629, 12.722], [0.002, 7.258, 14.032], [-3.152, 4.501, 14.142], [0.758, 3.197, 14.14], [3.966, 5.908, 14.143], [-1.571, 2.72, 15.823], [-5.516, 4.045, 15.8], [1.548, 5.469, 15.803], [-2.319, 6.804, 15.802], [-0.782, 4.987, 17.456], [3.148, 3.624, 17.43], [-3.932, 2.268, 17.452], [0.001, 0.9, 17.446], [3.938, 5.896, 19.098], [0.0, 7.27, 19.117], [0.796, 3.155, 19.118], [-3.154, 4.532, 19.123], [-1.561, 2.714, 20.801], [-5.515, 4.06, 20.819], [1.569, 5.451, 20.761], [-2.348, 6.816, 20.773], [3.148, 3.687, 22.38], [-0.762, 5.026, 22.395], [-0.045, 0.86, 22.467], [-3.916, 2.192, 22.422]]}, "structure_relaxed_in_r2scan": {"lattice_angstrom": [[6.291, 5.448, 0.0], [-7.864, 2.724, 0.0], [-0.166, 3.163, 37.553]], "species": ["As", "As", "As", "As", "Y", "Y", "Y", "Y", "N", "N", "N", "N", "N", "N", "N", "Al", "Al", "Al", "Al", "Al", "Ga", "Ga", "Ga", "N", "N", "N", "N", "N", "N", "N", "Ga", "Ga", "Ga", "Ga", "Al", "Al", "Al", "Al", "Al", "Al", "Al", "N", "N", "N", "N", "N", "N", "N", "Ga", "Ga", "Ga", "Ga", "Ga", "Ga", "Ga", "N", "N", "N", "N", "N", "N", "N", "Al", "Al", "Al", "Al", "Al", "Al", "Al", "N", "N", "N", "N", "N", "N", "N", "Ga", "Ga", "Ga", "Ga", "Ga", "Ga", "Ga", "N", "N", "N", "N", "N", "N", "N", "Al", "Al", "Al", "Al", "Al", "Al", "Al", "N", "N", "N", "N", "N", "N", "N", "Ga", "Ga", "Ga", "Ga", "Ga", "Ga", "Ga", "N", "N", "N", "N", "N", "N", "N", "Al", "Al", "Al", "Al", "Al", "Al", "Al", "N", "N", "N", "N", "N", "N", "N", "Y", "Y", "Y", "Y", "As", "As", "As", "As", "Y", "Y", "Y", "Y", "As", "As", "As", "As", "Y", "Y", "Y", "Y", "As", "As", "As", "As", "Y", "Y", "Y", "Y"], "cartesian_positions_angstrom": [[-3.688, 5.108, -13.144], [-7.168, 2.933, -13.079], [-2.899, 1.437, -13.871], [0.14, 4.097, -13.352], [1.128, 6.551, -12.542], [4.418, 4.943, -12.362], [-1.799, 2.795, -11.394], [1.662, 2.659, -11.335], [3.257, 3.692, -9.95], [-1.515, 0.809, -10.013], [-1.574, 6.337, -9.902], [1.43, 6.384, -9.808], [-0.02, 3.572, -9.949], [-3.192, 3.681, -9.795], [-6.251, 3.607, -9.79], [3.059, 5.521, -9.919], [-3.143, 5.415, -10.339], [0.137, -0.002, -10.319], [-0.043, 5.322, -10.269], [-4.699, 2.772, -10.312], [0.003, 3.574, -8.047], [-3.1, 3.615, -7.902], [-6.264, 3.654, -7.902], [3.145, 5.46, -7.524], [-0.061, 5.386, -7.257], [-3.164, 5.446, -7.258], [6.3, 5.44, -7.276], [-4.697, 2.747, -7.222], [-1.542, 2.702, -7.264], [1.571, 2.734, -7.264], [3.128, 3.546, -7.98], [-1.481, 0.96, -7.994], [1.454, 6.392, -7.823], [-1.596, 6.344, -7.892], [-4.714, 2.733, -5.345], [-3.15, 5.45, -5.367], [-1.564, 2.714, -5.375], [-0.013, 5.429, -5.372], [0.0, 0.006, -5.374], [1.569, 2.738, -5.378], [3.152, 5.456, -5.479], [-6.291, 3.641, -4.799], [3.144, 3.648, -4.839], [-3.136, 3.633, -4.797], [-1.572, 6.359, -4.805], [-1.58, 0.899, -4.828], [-0.006, 3.627, -4.795], [1.57, 6.347, -4.841], [-6.291, 3.632, -2.846], [3.145, 3.632, -2.846], [-3.145, 3.632, -2.846], [-1.573, 6.356, -2.846], [-1.573, 0.908, -2.846], [0.0, 3.632, -2.846], [1.573, 6.356, -2.846], [-4.718, 2.724, -2.178], [-3.145, 5.448, -2.178], [-1.573, 2.724, -2.178], [0.0, 5.448, -2.178], [0.0, 0.0, -2.178], [1.573, 2.724, -2.178], [3.145, 5.448, -2.178], [-4.718, 2.724, -0.286], [-3.145, 5.448, -0.286], [-1.573, 2.724, -0.286], [0.0, 5.448, -0.286], [0.0, 0.0, -0.286], [1.573, 2.724, -0.286], [3.145, 5.448, -0.286], [-6.291, 3.632, 0.286], [3.145, 3.632, 0.286], [-3.145, 3.632, 0.286], [-1.573, 6.356, 0.286], [-1.573, 0.908, 0.286], [0.0, 3.632, 0.286], [1.573, 6.356, 0.286], [-6.291, 3.632, 2.252], [3.145, 3.632, 2.252], [-3.145, 3.632, 2.252], [-1.573, 6.356, 2.252], [-1.573, 0.908, 2.252], [0.0, 3.632, 2.252], [1.573, 6.356, 2.252], [-4.718, 2.724, 2.919], [-3.145, 5.448, 2.919], [-1.573, 2.724, 2.919], [0.0, 5.448, 2.919], [0.0, 0.0, 2.919], [1.573, 2.724, 2.919], [3.145, 5.448, 2.919], [-4.718, 2.728, 4.816], [-3.151, 5.448, 4.818], [-1.574, 2.725, 4.817], [0.001, 5.447, 4.817], [-0.004, 0.0, 4.816], [1.573, 2.73, 4.818], [3.148, 5.445, 4.817], [-6.295, 3.638, 5.372], [3.144, 3.633, 5.399], [-3.145, 3.634, 5.383], [-1.576, 6.352, 5.372], [-1.575, 0.91, 5.383], [-0.001, 3.632, 5.383], [1.577, 6.358, 5.372], [1.594, 6.363, 7.333], [-1.582, 6.336, 7.333], [-6.308, 3.651, 7.333], [-0.003, 3.628, 7.354], [-1.579, 0.913, 7.354], [-3.142, 3.636, 7.354], [3.143, 3.634, 7.387], [0.018, 5.459, 7.961], [-4.738, 2.738, 7.963], [-1.576, 8.152, 7.963], [-1.575, 2.725, 8.011], [1.56, 2.728, 8.027], [3.15, 5.458, 8.028], [-3.144, 5.44, 8.027], [0.079, 5.488, 9.831], [-4.794, 2.778, 9.834], [-1.584, 8.085, 9.833], [-1.575, 2.726, 9.929], [1.524, 2.748, 9.949], [3.183, 5.479, 9.949], [-3.143, 5.4, 9.948], [3.143, 3.634, 10.484], [-6.366, 3.636, 10.518], [-1.54, 6.294, 10.514], [1.607, 6.42, 10.517], [-3.187, 3.572, 10.528], [-0.038, 3.7, 10.525], [-1.503, 0.908, 10.529], [0.046, 1.008, 12.426], [-3.868, 2.181, 12.425], [-0.899, 4.984, 12.422], [3.146, 3.633, 12.712], [-0.005, 7.264, 14.001], [-3.146, 4.506, 14.092], [0.758, 3.198, 14.09], [3.952, 5.915, 14.098], [-1.572, 2.728, 15.816], [-5.507, 4.065, 15.804], [1.553, 5.468, 15.81], [-2.332, 6.812, 15.806], [-0.792, 4.991, 17.433], [3.143, 3.63, 17.407], [-3.933, 2.277, 17.424], [0.008, 0.906, 17.403], [3.951, 5.908, 19.056], [-0.011, 7.276, 19.074], [0.775, 3.155, 19.088], [-3.154, 4.538, 19.092], [-1.558, 2.701, 20.781], [-5.553, 4.093, 20.802], [1.586, 5.427, 20.71], [-2.337, 6.839, 20.722], [3.214, 3.696, 22.263], [-0.722, 5.045, 22.334], [-0.078, 0.841, 22.442], [-3.991, 2.199, 22.261]]}}], "notes_on_the_results": {"notes": ["the relaxation of cells 1 and 2 stopped before it had settled, so those values aren't a fully relaxed interface's", "the search could add or remove atoms at the chemical potentials given, as if from a reservoir, and the interface energy includes what that gained; had the two crystals been their only source, with pure elements left over or the alloy's proportions shifted, the same cells would give 3.07 J/m², or less if those elements reacted in turn"]}, "run_times": ["structure search with the learned potential PET-MAD, 2 runs (160 atoms): 481 to 840 s each on 16 vCPUs (AMD EPYC, Intel Xeon).", "r²SCAN relaxation in our DFT code, 2 runs (160 atoms): 569 to 642 s each on 16 vCPUs (AMD EPYC).", "r²SCAN single point in our DFT code (160 atoms): 728 s on 16 vCPUs (AMD EPYC).", "r²SCAN single point in our DFT code (160 atoms): 168 s on 16 vCPUs (AMD EPYC)."]}